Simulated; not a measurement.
{"formula": "Yb4Ni10Ga21", "space_group": "C2/m", "property": "plasma frequency and Fermi velocity", "method": {"name": "r²SCAN", "program": "The DFT code and BoltzTraP2 26.3.1", "known_error": "In our tests on 28 metals, its plasma frequencies missed the measured ones by 13% in the median and were mostly too high, most of all in the magnets Fe and FeSn, at 1.7 and 2.6 times the measured."}, "notes": ["BoltzTraP2 interpolated the bands from 6166 irreducible k-points. The sums over the Fermi surface are at 300 K, without spin–orbit coupling. The plasma frequency is Drude's, unscreened. All electrons are taken to have one mean free path λ, which isn't calculated. Correlations that make electrons heavier are left out.", "The remaining notes are on the crystal's structure and ground state.", "One compound that might be among its lowest competing phases, Yb₂Ni₅Ga₅ (structure by analogy, space group Pm, with 36 atoms in its primitive cell), went uncalculated, so the energy above the hull may be too low.", "r²SCAN binds trivalent Yb too weakly, by about 0.6 eV for each Yb atom beyond its usual error, and divalent YbCl₂ by 0.4, in our tests against measurement. It also puts Yb's filled 4f levels too high, which narrows the gap of a compound of divalent Yb or closes it."], "caution": "The crystal's structure or ground state is in some doubt; see the notes after the results.", "structure": {"cell": {"a": 20.747, "b": 4.033, "c": 15.284, "beta": 124.91}, "sites": [["Yb", "4i", 0.2705, 0, 0.6765], ["Yb", "4i", 0.3805, 0, 0.1671], ["Ni", "4i", 0.0007, 0, 0.6842], ["Ni", "4i", 0.1521, 0, 0.3882], ["Ni", "4i", 0.2502, 0, 0.8851], ["Ni", "4i", 0.3692, 0, 0.3975], ["Ni", "4i", 0.476, 0, 0.8951], ["Ga", "2a", 0, 0, 0], ["Ga", "4i", 0.0395, 0, 0.8674], ["Ga", "4i", 0.1025, 0, 0.4988], ["Ga", "4i", 0.1147, 0, 0.2041], ["Ga", "4i", 0.1259, 0, 0.6945], ["Ga", "4i", 0.2035, 0, 0.0036], ["Ga", "4i", 0.2538, 0, 0.2072], ["Ga", "4i", 0.2992, 0, 0.4972], ["Ga", "4i", 0.3827, 0, 0.9472], ["Ga", "4i", 0.4351, 0, 0.7062], ["Ga", "4i", 0.494, 0, 0.4089]], "relaxed_in": "r²SCAN", "starting_structure": "a calculated one from the Materials Project"}, "values": {"plasma_frequency_eV": 3.42, "rms_fermi_velocity_1e5_m_per_s": 3.91, "resistivity_times_mean_free_path_1e-16_ohm_m2": 17.4, "lowest_plasma_frequency_eV": 1.71, "highest_plasma_frequency_eV": 5.31, "resistivity_times_mean_free_path_along_best_axis_1e-16_ohm_m2": 7.52, "resistivity_times_mean_free_path_along_worst_axis_1e-16_ohm_m2": 60.5}, "ground_state": {"method": "r²SCAN", "program": "dft", "energy_above_hull_meV_per_atom": 20, "magnetic_order": "none"}, "notes_on_the_results": {"notes": ["The plasma frequency is 5.31 eV along b, 2.01 at 14° from the normal to the ab plane and 1.71 at 14° from a, with a root mean square of 3.42. On their own k-mesh, these sums have 0.44 states per eV and atom at the Fermi level.", "The resistivity times λ is 7.52 × 10⁻¹⁶ Ω m² along b, 43.4 at 11° from the normal to the ab plane and 60.5 at 11° from a, with a harmonic mean of 17.4.", "The remaining notes are on the crystal's structure and ground state.", "Spin–orbit coupling takes the ground state's density of states at the Fermi level from 0.46 to 0.71 per eV per atom. So large a change may come from a sharp peak, and is then unreliable."]}, "run_times": {"this_property": ["r²SCAN single point with band energies, 30 runs (35 atoms, 96 k-points): from 70 s (bands at 43 k-points) to 11 min (bands at 411 k-points) on 16 vCPUs, summing to 2.4 h.", "BoltzTraP2, band interpolation and Boltzmann transport, 5 runs (35 atoms, 41 bands): from 6 s (111 irreducible k-points) to 32 s (2,093 irreducible k-points) on 4 vCPUs (AMD EPYC), summing to 62 s.", "BoltzTraP2, band interpolation and Boltzmann transport (35 atoms, 41 bands, 6,166 irreducible k-points): 2.2 min on 32 vCPUs (AMD EPYC).", "Together these used 40 vCPU-hours."]}}